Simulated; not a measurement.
{"title": "Cl₂ breaking the C–C dimer bond of (*C)₂(*CH)CH, on diamond(100)-(2×1), with one H on each dimer atom", "sort": "cleavage of a dimer bond", "process": "chemical etching, by neutral molecules or atoms in a vacuum, with no ions, light or solvent", "equation": "(*C)₂(*CH)CH + Cl₂(g) → (*C)₂CHCl + *CHCl", "notation": "A star marks an atom that is bound to the rest of the solid, a dot a dangling bond, and (g) one molecule or atom in the gas.", "surface": "diamond(100)-(2×1), with one H on each dimer atom.", "molecules": ["Cl₂, chlorine"], "series": [{"series": "A molecule breaks one of a surface atom's bonds (the proton's relay: none; the surface: diamond(100)-(2×1), with one H on each dimer atom; the site: 1; the bond: to *CH (a dimer bond); the atom's end groups: H; the atom's bonds to the solid: 3)", "what_changes": "the etchant", "here": "Cl₂"}, {"series": "A molecule breaks one of a surface atom's bonds (the etchant: Cl₂; the proton's relay: none; the surface: diamond(100)-(2×1), with one H on each dimer atom; the site: 1; the atom's end groups: H; the atom's bonds to the solid: 3; the kind of bond: one to the solid)", "what_changes": "the bond", "here": "to *CH (a dimer bond)"}, {"series": "A molecule breaks one of a surface atom's bonds (the etchant: Cl₂; the proton's relay: none; the atom's end groups: H; the atom's bonds to the solid: 3; the kind of bond: one to the solid)", "what_changes": "the surface and its site, and where an atom has unlike bonds the one that breaks", "here": "diamond(100)-(2×1), with one H on each dimer atom; site 1; (*C)₂(*CH)CH; bond to *CH (a dimer bond)"}], "method": {"slab": "The slab was cut from the bulk crystal, with 8 atomic layers and a back of H-ended dimers. The lowest 3 layers and their H are held. For this record DFT relaxed all but the 64 held atoms of the slab's 160 (C₁₂₈H₃₂), in a periodic cell of 10.06 by 10.06 Å at 90° (1.01 nm²) that is 22.5 Å high.", "dft": "Plane-wave PAW DFT, with a cutoff of 510 eV (around which the plane waves fade out), a 2×2 mesh of k-points shifted from Γ by 0.5 and 0.5 of a step, Gaussian smearing of 0.01 eV and a dipole correction. Each gas is one molecule in a box, at the same cutoff. Structures were converged on r²SCAN+rVV10's own forces, to 0.03 eV/Å unless a doubt says otherwise, by our optimiser, in which a learned potential only chooses the next point. Each energy is then a single point with a search for lower electronic states, magnetic ones included. The values in HSE06-D3(BJ), rev-vdW-DF2, RPBE and ωB97M-V are such single points on r²SCAN+rVV10's structures, and not those methods' own minima or saddles. RPBE has no dispersion term, so can put a state that dispersion binds, as it does a large adsorbed molecule, far too high.", "search": "Paths were searched with the potential PET-MAD (PET-MAD-S 1.6, learned from r²SCAN without spin), with D3(BJ) added. From 1 choice of reacting atoms it relaxed 80 poses with the bonds half made, tried to climb from 1 of them to saddles, and drove the bonds from 26 other starts, and found 0 paths. A path, or another reaction altogether, may exist. Beside those counts, a second search from 21 new starts, with another learned potential, offered DFT no further path. Paths that begin after some other reaction were refused. Products with no other broken bond were also sought from every side of the bond. A further try sought open lines along which to lead the etchant to the bond, but none looked promising in PET-MAD, so DFT followed none.", "zero_point_terms": "They are harmonic, from the vibrations of 10 atoms at and around the reacting bonds, with all the others held.", "warnings": "The optimiser's points go through the program's interface for dynamics, which can warn of a trajectory's energy whenever the search jumps to an unrelated structure. A real change of electronic state at a given structure shows against its single point, and is then listed as a doubt."}, "known_errors": ["Where 17 saddles from the same search were set against experiments, mostly for small molecules on silicon and metals, r²SCAN+rVV10's energy from the gas was off by 0.38 eV on average (70% of their mean size), and too low in 16. Against seven measured activation energies of eliminations from silanes, halodisilanes and germanes in the gas, r²SCAN+rVV10 with zero-point terms was off by 0.18 eV on average (8%), and missed our mark on the changes between like reactions (0.28 eV off, or about 100% of their mean size). On those molecules ωB97M-V (7%) and CCSD(T) (5%) met our marks. The highest step of one atom's removal didn't predict the measured activation energies of eight whole etches of Si and SiO₂, and missed our mark. Three of those, all by halogens or their atoms, had a stage for which no path to a stable product was found, and the other five were off by 0.8 eV on average (about 80%).", "In a random 44 steps with a whole barrier, a harder search from another seed moved that by a mean 0.04 eV (3%), and lowered no highest saddle by over 0.05 eV, but in two it found only a barrier 0.3 or 0.5 eV (5 or 48%) higher. Of eight with a partial or stray path, it lowered one by 1.05 eV (75% of those barriers' mean). Of 11 with no barrier, it gave a saddle in one. ", "Energies are electronic ones, extrapolated to no smearing, with no zero-point, thermal or entropy terms and no spin–orbit coupling. They hold for this slab and coverage, and the slab's size wasn't varied for this case."], "doubts": ["In this step both of the molecule's halves form new bonds. A step in which one atom is taken and the rest escapes as a radical wasn't searched, and may be easier."], "reacting_bonds": {"mechanism_searched": "The reacting C atom gains Cl, and the C atom from which it parts gains Cl.", "where_the_product's_search_began": "directly", "bonds_to_form": ["C113–Cl161", "C116–Cl162"], "bonds_to_break": ["Cl161–Cl162", "C113–C116"]}, "outcome": "No path for this step was found, so the barrier is unknown. The search ended thus: “The search with the potential found no path.” The product is the lowest that a separate search with the potential found, relaxed by DFT. That was the first search's, and a lower one was then found.", "values": [{"quantity": "barrier", "definition": "No path was found.", "eV": null}, {"quantity": "reaction energy", "definition": "The energy of the surface after the step less that of the reactants apart. It's negative where the step releases energy.", "eV": {"r²SCAN+rVV10": 1.75, "HSE06-D3(BJ)": 1.76, "rev-vdW-DF2": 1.89, "RPBE": 2.95, "ωB97M-V": 1.8}, "agreement": "The slab's 4 methods with dispersion agree on the sign, and span 0.14 eV, or 8% of r²SCAN+rVV10's value. RPBE, without dispersion, has the same sign as r²SCAN+rVV10.", "zero_point_term_to_add_eV": {"r²SCAN+rVV10": 0.12}}, {"quantity": "reaction energy to the lowest product found", "definition": "The same equation's energy, to the lowest product of a separate search over sites and conformers, which a learned potential proposed and DFT relaxed. No path to that product was calculated. This case's series take this value. Its route or site: directly. In it C113 is bonded to H145, C102, C98 and Cl161; C116 is bonded to H148, C97, C101 and Cl162; Cl161 is bonded to C113; Cl162 is bonded to C116.", "eV": {"r²SCAN+rVV10": 1.02, "HSE06-D3(BJ)": 1.07, "rev-vdW-DF2": 1.19, "RPBE": 2.27, "ωB97M-V": 1.11}, "agreement": "The slab's 4 methods with dispersion agree on the sign, and span 0.17 eV, or 17% of r²SCAN+rVV10's value. RPBE, without dispersion, has the same sign as r²SCAN+rVV10."}], "states": {"about": "All of these are r²SCAN+rVV10's, unless a key names another method. An atom's number is its place in the cell, and a bonded neighbour is any atom within about 1.3 times the sum of the covalent radii, which at a saddle can be a mere contact. Energies count from the surface before the step, with any arriving gas far away. Stiff vibrations are the harmonic ones above 1300 cm⁻¹, of the atoms around the reacting bonds alone. A slab's gap and edges are those of the whole thin slab at its k-points, surface states and underside included, so they aren't the material's own. Those points omit Γ, so they can overstate even the slab's gap, and serve only to compare states. Where a molecule has no bound empty level, its LUMO is a state of its box. The dipole is the whole cell's, and is positive where its positive end is on top.", "in_order": [{"state": "the surface before the step", "is": "a minimum", "lengths_Å": {"C113–C116": 1.62}, "stiff_vibrations_per_cm": [3017, 3034], "bonded_neighbours_Å": {"C113": "H145 1.09, C98 1.54, C102 1.54, C116 1.62", "C116": "H148 1.09, C97 1.54, C101 1.54, C113 1.62"}, "bader_charges_e": {"C113": 0.01, "C116": 0.01}, "gap_eV": {"r²SCAN+rVV10": 4.38, "HSE06-D3(BJ)": 4.72}, "band_edges_from_the_vacuum_eV": {"r²SCAN+rVV10": {"highest_filled": -4.65, "lowest_empty": -0.27}, "HSE06-D3(BJ)": {"highest_filled": -5.1, "lowest_empty": -0.39}}, "dipole_e_Å": 0.0}, {"state": "the arriving gas", "is": "a molecule of Cl₂", "lengths_Å": {"Cl161–Cl162": 1.99}, "bonded_neighbours_Å": {"Cl161": "Cl162 1.99", "Cl162": "Cl161 1.99"}, "bader_charges_e": {"Cl161": 0.0, "Cl162": 0.0}, "homo_lumo_gap_eV": {"r²SCAN+rVV10": 3.47, "HSE06-D3(BJ)": 4.75}}, {"state": "the surface after the step", "is": "a minimum", "energy_eV": 1.75, "lengths_Å": {"C113–Cl161": 1.83, "C116–Cl162": 1.83, "Cl161–Cl162": 2.86, "C113–C116": 2.91}, "stiff_vibrations_per_cm": [1332, 1346, 1482, 1491, 3472, 3478], "bonded_neighbours_Å": {"C113": "H145 1.05, C98 1.54, C102 1.54, Cl161 1.83", "C116": "H148 1.05, C97 1.54, C101 1.54, Cl162 1.83", "Cl161": "C113 1.83", "Cl162": "C116 1.83"}, "bader_charges_e": {"C113": 0.07, "C116": 0.07, "Cl161": -0.3, "Cl162": -0.3, "sum over the atoms from the gas": -0.6}, "gap_eV": {"r²SCAN+rVV10": 4.35, "HSE06-D3(BJ)": 4.72}, "band_edges_from_the_vacuum_eV": {"r²SCAN+rVV10": {"highest_filled": -5.47, "lowest_empty": -1.11}, "HSE06-D3(BJ)": {"highest_filled": -5.93, "lowest_empty": -1.21}}, "dipole_e_Å": -0.46}]}, "structures": {"about": "Positions in Å of the reacting groups and the atoms that hold them, with the vacuum along +z. The minima and saddles are r²SCAN+rVV10's. The slab is periodic in its plane, so two bonded atoms may be printed a cell apart.", "the surface before the step": "C97 6.29 6.40 12.29; C98 6.29 8.74 12.31; C101 8.80 6.40 12.29; C102 8.80 8.74 12.31; C113 7.55 8.38 13.12; C116 7.55 6.75 13.10; H145 7.55 8.79 14.13; H148 7.55 6.31 14.10", "the surface after the step": "C97 6.27 6.36 12.33; C98 6.27 8.78 12.35; C101 8.82 6.36 12.33; C102 8.82 8.78 12.35; C113 7.55 9.03 13.17; C116 7.55 6.12 13.15; H145 7.55 10.08 13.21; H148 7.55 5.07 13.20; Cl161 7.55 9.01 15.01; Cl162 7.55 6.16 14.98"}, "run_times": ["search for the step's paths with the learned potential PET-MAD and D3(BJ), 2 runs (162 atoms): 2,628 to 5,663 s each on 16 vCPUs (AMD EPYC).", "starts for a second search with the learned potential PET-MAD and D3(BJ), 2 runs (162 atoms): 418 to 425 s each on 8 vCPUs (AMD EPYC).", "searches for saddles and their ends with a learned potential, and not DFT, 2 runs (162 atoms): 100 to 254 s each on one shared H100.", "search for the lowest product with the learned potential PET-MAD and D3(BJ) (162 atoms): 293 s on 16 vCPUs (AMD EPYC).", "r²SCAN+rVV10 relaxation, with the learned potential PET-MAD choosing the steps, 8 runs (160 to 162 atoms): 61 to 199 s each on 16 vCPUs (AMD EPYC, AMD EPYC 9755, Intel Xeon).", "r²SCAN+rVV10 single point, with a search for lower electronic states, 14 runs (160 to 162 atoms): 98 to 594 s each on 16 vCPUs (AMD EPYC, AMD EPYC 9755, Intel Xeon, Intel Xeon 6975P-C, Intel Xeon Platinum 8488C).", "r²SCAN+rVV10 relaxation of a molecule in the DFT code, with the learned potential PET-MAD choosing the steps (2 atoms): 10 s on 8 vCPUs (AMD EPYC).", "r²SCAN+rVV10 single point of a molecule in the DFT code, with a search for lower electronic states (2 atoms): 13 s on 8 vCPUs (AMD EPYC).", "rev-vdW-DF2 single point of a molecule in the DFT code, with a search for lower electronic states (2 atoms): 9 s on 8 vCPUs (AMD EPYC).", "RPBE single point of a molecule in the DFT code, with a search for lower electronic states (2 atoms): 5 s on 8 vCPUs (AMD EPYC).", "HSE06-D3(BJ) single point of a molecule in the DFT code, with a search for lower electronic states (2 atoms): 9 s on 8 vCPUs (AMD EPYC).", "ωB97M-V single point of a molecule in the DFT code, with a search for lower electronic states (2 atoms): 19 s on 8 vCPUs (AMD EPYC).", "rev-vdW-DF2 single point, with a search for lower electronic states, 4 runs (160 to 162 atoms): 70 to 104 s each on 16 vCPUs (AMD EPYC 9755, Intel Xeon, Intel Xeon 6975P-C).", "RPBE single point, with a search for lower electronic states, 4 runs (160 to 162 atoms): 66 to 110 s each on 16 vCPUs (AMD EPYC 9755, Intel Xeon).", "HSE06-D3(BJ) single point, with a search for lower electronic states, 4 runs (160 to 162 atoms): 16 to 27 s each on one H100.", "ωB97M-V single point, with a search for lower electronic states, 3 runs (160 to 162 atoms): 32 to 41 s each on one H100.", "r²SCAN+rVV10 force constants by finite differences in the DFT code, 6 runs (160 to 162 atoms): 626 to 1,754 s each on 16 vCPUs (AMD EPYC, Intel Xeon, Intel Xeon 6975P-C).", "r²SCAN+rVV10 force constants by finite differences in the DFT code (2 atoms): 23 s on 8 vCPUs (AMD EPYC).", "single points on a second search's paths with the learned potential PET-MAD and D3(BJ) (162 atoms): 59 s on 4 vCPUs (Intel Xeon).", "r²SCAN+rVV10 search for saddles and their ends in the DFT code, with the learned potential PET-MAD choosing the steps, 2 runs (162 atoms): 8,259 to 21,313 s each on 16 vCPUs (AMD EPYC, Intel Xeon 6975P-C).", "rev-vdW-DF2 single points on 3 structures in the DFT code, with a search for lower electronic states (162 atoms): 758 s on 16 vCPUs (AMD EPYC 9755).", "RPBE single points on 3 structures in the DFT code, with a search for lower electronic states (162 atoms): 348 s on 16 vCPUs (AMD EPYC).", "HSE06-D3(BJ) single points on 3 structures in the DFT code, with a search for lower electronic states (162 atoms): 64 s on one H100.", "single points of a molecule or a capped cluster in HSE06-D3(BJ), ωB97M-V, r²SCAN+rVV10, in a triple-zeta basis, in the DFT code, 3 runs (2 to 16 atoms): 3 to 10 s each on 8 vCPUs (AMD EPYC).", "CCSD(T) of a molecule or a capped cluster in a triple-zeta basis, with MP2 in a quadruple-zeta one, in the DFT code, 2 runs (2 to 14 atoms): 4 to 37 s each on 8 vCPUs (AMD EPYC).", "CCSD(T) of a molecule or a capped cluster in a triple-zeta basis, with MP2 in a quadruple-zeta one, in the DFT code (16 atoms): 75 s on 16 vCPUs (Intel Xeon Platinum 8375C).", "search for open lines to the bond with the learned potential PET-MAD and D3(BJ) (162 atoms): 919 s on 16 vCPUs (AMD EPYC).", "search for an intact product with the learned potential PET-MAD and D3(BJ) (162 atoms): 490 s on 16 vCPUs (Intel Xeon)."]}